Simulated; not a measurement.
{"material": "amorphous SiO₂/largely crystalline HfO₂ with an oxide layer of 50% Tb and 50% Tm", "family": "dipole layers between amorphous silica and largely crystalline hafnia", "design": {"dopant": "Tb", "codopant": "Tm", "share": 50}, "added_cations_1e14_per_cm2": {"Tb": 3.63, "Tm": 3.63}, "method": "Learned potentials made this structure. NEP89 quenched the two films, and PET-MAD relaxed them, and then, with every mass set to 25 u, melted the middle of the stack at 5000 K, held it at 3200 K for 4.5 ps, cooled it to 1400 K in 9 ps and then to 100 K, and relaxed it. r²SCAN in our DFT code at 500 eV (PAW, Γ point, dipole correction) then relaxed it for up to 12 steps, towards 0.12 eV/Å. Atoms tagged 0 stayed where the potentials put them, and those tagged 2 moved as one body. The undoped stacks' and crystalline oxides' values were calculated beforehand in our DFT code, with the same PAW files. A threshold shift is the vacuum step of a blank, which is the same stack with a layer of HfO₂, less this stack's. The learned potential is poor for open 4f shells, so it melted Y in place of Tb, and only the DFT relaxation tells the two apart. There Tb is trivalent, with its 4f electrons held in the core, so their levels are left out of the gap. The learned potential is poor for open 4f shells, so it melted Lu in place of Tm, and only the DFT relaxation tells the two apart. There Tm is trivalent, with its 4f electrons held in the core, so their levels are left out of the gap.", "check_against_measurements": "This method missed its check: for six elements, differences between mean shifts were 0.32 V off, where 0.25 was allowed and predicting no change gives 0.44. That supports a large change's direction, and not its size. The other quantities are unchecked. No measured shift was compared for Tb. No measured shift was compared for Tm.", "limits": "There is no silicon channel, gate metal or fixed charge, and the layer was put at the interface by hand. The potentials have no explicit long-range electrostatics. PET-MAD's energies favour large dipoles more than r²SCAN's do, so it probably exaggerates differences between layers. The slab's free faces can set its gap. The melt's height is fixed by an assumed volume for each oxide, which the added thickness mostly repeats.", "note": "This is one small glass. Its step scatters from glass to glass by 0.6 to 1.2 V, depending on the layer, so only the mean of many is a prediction. A state's shares are as our DFT code divides it among the atoms, and another division would give other shares.", "caution": "Some of these results are doubtful; see the notes after them.", "zero_of_the_shifts": "The blank only adds HfO₂ to HfO₂, which should shift nothing, yet its vacuum step lies 0.26 ± 0.05 V from that of the stack with no layer, for an unknown cause. So the zero of these shifts is unsure by about that much, and those from the blank were mostly more negative than the measured ones.", "threshold_shift_of_all_cells_V": {"mean": -0.295, "standard_error": 0.077, "cells": 128, "mean_from_the_stack_with_no_layer": -0.03}, "r2SCAN": {"vacuum_step_hafnia_less_silica_eV": -0.725, "slab_gap_eV": 4.132, "highest_filled_state_shares": {"Si": 0.0, "O": 0.95, "Hf": 0.03, "Tm": 0.01, "Tb": 0.01}, "lowest_empty_state_shares": {"Si": 0.0, "O": 0.4, "Hf": 0.59, "Tm": 0.0, "Tb": 0.01}, "threshold_shift_V": -0.648, "largest_force_left_eV_per_angstrom": 1.096, "dopants": {"Tb": {"effective_coordination_number": 4.85, "oxygen_bond_angstrom": 2.271, "share_of_its_oxygens_on_Si": 0.25, "share_of_its_oxygens_on_Hf": 0.69}, "Tm": {"effective_coordination_number": 5.23, "oxygen_bond_angstrom": 2.247, "share_of_its_oxygens_on_Si": 0.56, "share_of_its_oxygens_on_Hf": 0.61}}, "Si_O_Si_bridges": 42, "oxygens_on_one_Si": 12, "O_O_bonds": 0}, "structure_from_the_learned_potentials": {"cell_angstrom": [10.5, 10.5, 29.0], "elements": "Si Si Si O Si O Si O O O O Si Si Si Si O O Si O Si Si O O Si O Si O O Si O O Si O Si O Si Si O Si Si Si O O O O O O O O Si O O O O Si O O O O O O O O O O O O O O O O O O Hf Hf O O O O O O O O O Hf O O O O O O O O Hf O O O Hf O Hf O O Hf O Hf Hf Hf O O O Hf O O Hf Hf O O Hf O O Hf Hf O O O Hf Hf O O Hf Hf O Hf O O O O Hf Hf O O Hf O O O Tm O O Tb O O Tm Tb Tb O Tb O O Tm O O O O Tm", "tags": "10111100011101110101110110100110100001000111000001010100100100000101011121111211211122212221211122121122112222222211222211212111121121211212122111111111111111111111", "positions_angstrom": [[10.342, 6.47, 16.568], [4.583, 10.281, 6.171], [1.981, 8.554, 13.483], [0.243, 1.084, 11.885], [8.264, 8.633, 11.746], [5.256, 4.54, 10.795], [7.96, 3.932, 8.556], [3.571, 0.845, 5.413], [2.392, 4.998, 7.675], [9.523, 7.607, 15.61], [6.126, 6.628, 9.802], [3.043, 6.796, 11.463], [2.43, 1.911, 5.93], [3.933, 1.0, 11.482], [5.576, 3.067, 10.252], [2.374, 10.04, 14.058], [4.439, 0.126, 7.774], [9.764, 7.456, 13.965], [9.932, 1.533, 7.429], [6.782, 5.362, 10.695], [9.186, 1.065, 11.495], [2.75, 7.373, 14.29], [4.771, 2.489, 8.952], [5.319, 8.716, 12.256], [3.001, 1.689, 12.581], [3.667, 1.329, 8.575], [3.054, 6.599, 9.84], [2.744, 3.464, 5.502], [8.448, 7.494, 6.728], [6.689, 8.644, 11.413], [5.339, 1.874, 11.331], [3.612, 7.319, 6.458], [7.497, 4.609, 18.674], [7.721, 10.218, 5.989], [0.664, 5.128, 5.809], [2.115, 6.365, 8.506], [6.062, 6.389, 8.196], [7.276, 3.606, 10.14], [2.249, 4.91, 6.05], [8.604, 1.15, 8.283], [9.87, 1.815, 5.825], [2.136, 8.137, 11.904], [9.247, 8.004, 10.617], [8.534, 5.66, 9.82], [9.361, 3.34, 5.488], [0.924, 1.578, 5.36], [7.606, 2.42, 8.098], [9.434, 7.773, 8.006], [8.337, 8.736, 5.687], [9.568, 6.903, 9.415], [4.711, 6.505, 7.336], [3.158, 0.872, 10.038], [7.852, 10.403, 7.602], [8.41, 2.2, 12.39], [9.651, 4.77, 6.232], [9.295, 4.494, 7.804], [0.609, 6.379, 9.221], [6.132, 10.405, 5.644], [3.072, 6.178, 5.402], [7.358, 5.442, 12.185], [4.128, 8.732, 5.872], [7.008, 7.414, 7.422], [8.808, 6.131, 5.897], [6.715, 4.896, 8.186], [2.352, 7.602, 7.468], [8.573, 10.183, 12.1], [8.712, 0.802, 5.246], [3.955, 4.797, 15.141], [2.51, 1.845, 7.557], [8.942, 1.03, 9.869], [2.627, 5.502, 12.281], [10.282, 5.988, 13.672], [8.585, 1.6, 23.681], [5.725, 6.97, 19.654], [0.446, 10.449, 19.217], [0.537, 3.545, 13.301], [2.18, 1.05, 19.539], [8.555, 3.351, 21.726], [8.99, 2.812, 17.379], [4.435, 10.001, 11.846], [0.901, 8.586, 23.754], [2.039, 2.878, 15.452], [8.442, 7.868, 13.174], [9.679, 5.036, 16.322], [4.71, 5.088, 22.21], [8.589, 8.592, 23.69], [8.552, 10.34, 21.734], [5.968, 3.377, 16.975], [5.83, 3.342, 21.914], [3.34, 1.593, 23.693], [8.558, 6.85, 21.725], [9.905, 1.475, 20.07], [0.585, 6.845, 21.925], [9.022, 3.282, 19.358], [0.027, 8.669, 20.153], [3.748, 0.918, 16.964], [3.341, 8.584, 23.681], [7.299, 6.842, 23.307], [9.168, 10.021, 18.226], [9.965, 5.096, 22.212], [3.724, 3.447, 18.146], [5.111, 4.993, 20.116], [7.294, 3.346, 23.307], [3.306, 6.822, 21.733], [2.968, 7.364, 17.492], [0.418, 6.746, 19.685], [9.965, 8.591, 22.224], [3.3, 10.345, 21.736], [3.301, 3.333, 21.727], [3.339, 5.079, 23.687], [9.966, 1.594, 22.219], [0.898, 1.594, 23.749], [0.896, 5.094, 23.745], [7.297, 10.344, 23.315], [3.977, 0.005, 18.789], [7.294, 2.119, 19.537], [0.578, 3.344, 21.928], [2.05, 10.34, 23.324], [6.15, 8.589, 23.738], [0.579, 10.341, 21.941], [5.769, 3.383, 19.047], [2.561, 2.954, 19.639], [6.144, 5.093, 23.736], [4.436, 8.343, 16.16], [8.586, 5.1, 23.677], [0.383, 2.538, 16.698], [4.122, 2.938, 16.089], [2.463, 9.121, 18.288], [4.587, 1.774, 19.944], [2.049, 6.836, 23.317], [7.607, 4.577, 16.538], [5.198, 1.674, 14.824], [4.709, 1.593, 22.216], [4.77, 6.71, 17.986], [6.147, 1.599, 23.74], [7.841, 3.584, 14.774], [4.749, 8.645, 20.108], [4.717, 8.588, 22.214], [1.192, 1.727, 13.483], [5.824, 10.343, 21.93], [0.358, 8.644, 13.797], [2.049, 3.34, 23.315], [5.831, 6.838, 21.916], [9.978, 5.029, 20.114], [0.887, 3.292, 18.55], [4.193, 10.257, 15.15], [5.848, 10.182, 18.153], [4.552, 7.269, 12.068], [7.385, 1.48, 14.39], [5.516, 8.814, 13.866], [0.707, 0.709, 17.312], [4.874, 6.7, 14.583], [9.747, 9.982, 16.091], [6.632, 8.437, 16.857], [1.44, 6.434, 16.285], [7.514, 10.358, 19.574], [7.227, 7.961, 18.912], [6.727, 6.287, 15.879], [1.889, 5.105, 14.17], [10.168, 1.361, 14.964], [10.027, 7.121, 17.985], [2.158, 6.332, 19.007], [7.672, 10.158, 15.622], [8.928, 4.266, 13.075]]}, "structure_after_r2SCAN": {"cell_angstrom": [10.5, 10.5, 29.0], "elements": "Si Si Si O Si O Si O O O O Si Si Si Si O O Si O Si Si O O Si O Si O O Si O O Si O Si O Si Si O Si Si Si O O O O O O O O Si O O O O Si O O O O O O O O O O O O O O O O O O Hf Hf O O O O O O O O O Hf O O O O O O O O Hf O O O Hf O Hf O O Hf O Hf Hf Hf O O O Hf O O Hf Hf O O Hf O O Hf Hf O O O Hf Hf O O Hf Hf O Hf O O O O Hf Hf O O Hf O O O Tm O O Tb O O Tm Tb Tb O Tb O O Tm O O O O Tm", "tags": "10111100011101110101110110100110100001000111000001010100100100000101011121111211211122212221211122121122112222222211222211212111121121211212122111111111111111111111", "positions_angstrom": [[10.185, 5.869, 16.006], [4.583, 10.281, 6.171], [1.945, 8.502, 13.388], [0.36, 0.825, 11.644], [8.27, 8.63, 11.618], [5.253, 4.48, 10.815], [7.96, 3.932, 8.556], [3.571, 0.845, 5.413], [2.392, 4.998, 7.675], [9.475, 7.194, 15.255], [6.129, 6.582, 9.805], [3.142, 6.74, 11.402], [2.43, 1.911, 5.93], [4.011, 0.964, 11.431], [5.611, 3.031, 10.242], [2.306, 10.026, 13.826], [4.439, 0.126, 7.774], [9.775, 7.24, 13.606], [9.932, 1.533, 7.429], [6.773, 5.327, 10.72], [9.291, 0.955, 11.393], [2.785, 7.546, 14.394], [4.771, 2.489, 8.952], [5.403, 8.696, 12.104], [3.112, 1.756, 12.463], [3.667, 1.329, 8.575], [3.093, 6.541, 9.796], [2.744, 3.464, 5.502], [8.448, 7.494, 6.728], [6.725, 8.72, 11.17], [5.471, 1.771, 11.278], [3.612, 7.319, 6.458], [7.409, 4.083, 18.374], [7.721, 10.218, 5.989], [0.664, 5.128, 5.809], [2.115, 6.365, 8.506], [6.062, 6.389, 8.196], [7.288, 3.616, 10.128], [2.249, 4.91, 6.05], [8.604, 1.15, 8.283], [9.87, 1.815, 5.825], [2.164, 7.998, 11.856], [9.331, 8.066, 10.545], [8.553, 5.679, 9.854], [9.361, 3.34, 5.488], [0.924, 1.578, 5.36], [7.606, 2.42, 8.098], [9.434, 7.773, 8.006], [8.337, 8.736, 5.687], [9.588, 6.901, 9.406], [4.711, 6.505, 7.336], [3.183, 0.846, 10.02], [7.852, 10.403, 7.602], [8.531, 2.133, 12.166], [9.651, 4.77, 6.232], [9.295, 4.494, 7.804], [0.623, 6.369, 9.217], [6.132, 10.405, 5.644], [3.072, 6.178, 5.402], [7.284, 5.373, 12.233], [4.128, 8.732, 5.872], [7.008, 7.414, 7.422], [8.808, 6.131, 5.897], [6.715, 4.896, 8.186], [2.352, 7.602, 7.468], [8.582, 10.149, 12.105], [8.712, 0.802, 5.246], [3.934, 4.57, 14.937], [2.51, 1.845, 7.557], [8.946, 0.896, 9.813], [2.912, 5.455, 12.298], [10.396, 5.882, 13.088], [8.553, 1.023, 23.23], [5.595, 6.399, 19.147], [0.357, 9.932, 18.755], [0.553, 3.327, 13.011], [2.129, 0.399, 19.125], [8.522, 2.773, 21.275], [9.028, 2.573, 16.991], [4.434, 9.94, 11.768], [0.868, 8.009, 23.303], [2.038, 2.607, 15.147], [8.4, 7.762, 12.978], [9.584, 4.523, 15.307], [4.677, 4.511, 21.759], [8.556, 8.015, 23.239], [8.52, 9.762, 21.283], [5.922, 2.942, 16.623], [5.797, 2.764, 21.463], [3.307, 1.015, 23.242], [8.525, 6.273, 21.274], [9.804, 0.887, 19.605], [0.552, 6.267, 21.474], [8.923, 2.777, 19.004], [-0.097, 8.118, 19.64], [3.752, 0.574, 16.691], [3.308, 8.006, 23.23], [7.266, 6.264, 22.856], [9.122, 9.399, 17.668], [9.933, 4.519, 21.761], [3.69, 2.962, 17.812], [5.049, 4.437, 19.714], [7.261, 2.768, 22.856], [3.273, 6.244, 21.282], [2.993, 6.828, 16.771], [0.232, 6.2, 19.142], [9.933, 8.014, 21.772], [3.267, 9.768, 21.285], [3.268, 2.755, 21.276], [3.306, 4.502, 23.236], [9.933, 1.016, 21.768], [0.866, 1.017, 23.298], [0.863, 4.517, 23.294], [7.264, 9.766, 22.864], [3.99, -0.605, 18.436], [7.245, 1.555, 19.083], [0.545, 2.766, 21.477], [2.017, 9.762, 22.873], [6.117, 8.012, 23.287], [0.546, 9.764, 21.49], [5.712, 2.838, 18.664], [2.556, 2.31, 19.262], [6.112, 4.515, 23.285], [4.778, 7.741, 15.808], [8.553, 4.523, 23.226], [0.402, 2.151, 16.356], [4.104, 2.505, 15.772], [2.639, 8.638, 17.504], [4.537, 1.196, 19.546], [2.016, 6.258, 22.866], [7.59, 4.066, 16.207], [5.06, 1.211, 14.511], [4.676, 1.016, 21.765], [4.558, 6.01, 17.592], [6.114, 1.021, 23.288], [7.567, 3.092, 14.467], [4.679, 8.115, 19.637], [4.684, 8.01, 21.763], [1.264, 1.512, 13.252], [5.792, 9.765, 21.479], [0.311, 8.514, 13.643], [2.017, 2.762, 22.864], [5.798, 6.261, 21.465], [9.947, 4.444, 19.709], [0.911, 2.767, 18.226], [4.156, 9.749, 15.041], [5.832, 9.676, 17.685], [4.646, 7.258, 11.907], [7.177, 1.039, 13.866], [5.707, 8.737, 13.669], [0.647, 0.299, 16.926], [5.108, 6.245, 14.182], [9.803, 9.676, 15.541], [6.923, 8.03, 16.38], [1.283, 5.865, 15.755], [7.512, 9.803, 19.12], [7.128, 7.411, 18.472], [6.842, 5.819, 15.483], [1.895, 4.735, 13.941], [10.232, 1.139, 14.623], [9.678, 6.058, 17.474], [1.922, 6.087, 18.346], [7.742, 9.927, 15.222], [8.941, 4.062, 13.076]]}, "notes_on_the_results": {"known_limit": "Where our DFT code holds a lanthanide's 4f shell in the core, it uses pslibrary's PAW files with an added f projector. That projector was set by agreement with VASP, so a repeat in VASP isn't wholly independent. "}, "run_times": ["melt and quench of 2 cells with the learned potential PET-MAD, 64 runs (164 atoms): 1,967 to 5,433 s each on 4 vCPUs (AMD EPYC, Intel Xeon).", "r²SCAN relaxation in our DFT code, 128 runs (164 atoms): 155 to 978 s each on 16 vCPUs (AMD EPYC, Intel Xeon).", "HSE06 single point in our DFT code, 4 runs (164 atoms): 608 to 1,750 s each on 16 vCPUs (AMD EPYC, Intel Xeon)."]}